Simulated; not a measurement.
{"formula": "YMgScS4", "space_group": "Imma", "property": "Seebeck coefficient against doping and temperature", "of": {"carriers": "electrons"}, "method": {"name": "Boltzmann equation at a constant relaxation time, on HSE06's bands with spin–orbit coupling, as our own script fitted them to its levels and r²SCAN's", "program": "The DFT code and BoltzTraP2 26.3.1", "known_error": "In our only tests with gaps over 1 eV in r²SCAN, on three oxides and TiCoSb, whose gaps reach 2.2 eV, it fell short of all 14 measured coefficients, typically by a third."}, "notes": ["BoltzTraP2 interpolated the bands from 121 k-points that symmetry leaves distinct, and misses further points near the edges by about 1 meV.", "Each mass is that of one parabolic band with as many electrons and the same conductivity or Seebeck coefficient.", "The values without an axis are for grains of all orientations side by side.", "While one sign of carrier conducts, the coefficient depends on how the relaxation time changes with energy, and not on its length. The second set of values has scattering in proportion to the density of states, which in doped crystals missed measurements by more, nearly always falling short, and sometimes had the wrong sign.", "Doping only moves the Fermi level in the static crystal's bands, which is crude at 10²¹ per cm³. Phonon drag and polarons are left out, and whether the crystal can be so doped or so heated isn't calculated.", "The remaining notes are on the crystal's structure and ground state.", "The gap in r²SCAN is typically 20 to 30% too narrow, by our tests."], "structure": {"cell": {"a": 7.642, "b": 7.774, "c": 10.908}, "sites": [["Y", "4a", 0, 0, 0], ["Mg", "4e", 0, 0.25, 0.6256], ["Sc", "4c", 0.25, 0.25, 0.25], ["S", "8h", 0, 0.0197, 0.2496], ["S", "8i", 0.246, 0.25, 0.0124]], "relaxed_in": "r²SCAN", "starting_structure": "a calculated one from the Alexandria database"}, "values": {"net_doping_per_cm3": [1e+18, 1e+19, 1e+20, 1e+21], "seebeck_coefficient_microvolt_per_K": {"300 K": [-402, -212, -71, -42], "600 K": [-500, -306, -139, -78], "900 K": [-575, -379, -204, -107]}, "seebeck_coefficient_with_scattering_by_density_of_states_microvolt_per_K": {"300 K": [-348, -163, -35, -13], "600 K": [-437, -242, -75, -17], "900 K": [-491, -295, -114, -25]}, "seebeck_coefficient_by_axis_microvolt_per_K": {"a": {"300 K": [-402, -212, -71, -43], "600 K": [-501, -306, -140, -81], "900 K": [-577, -381, -207, -114]}, "b": {"300 K": [-402, -212, -72, -41], "600 K": [-502, -307, -140, -75], "900 K": [-576, -380, -204, -102]}, "c": {"300 K": [-402, -211, -70, -42], "600 K": [-499, -304, -137, -77], "900 K": [-573, -377, -202, -105]}}, "conductivity_over_relaxation_time_1e18_per_ohm_m_s": {"300 K": [0.054, 0.53, 4.7, 34], "600 K": [0.049, 0.48, 4.4, 34], "900 K": [0.044, 0.44, 4.1, 33]}, "conductivity_over_relaxation_time_by_axis_1e18_per_ohm_m_s": {"a": {"300 K": [0.054, 0.53, 4.7, 35], "600 K": [0.049, 0.49, 4.4, 35], "900 K": [0.045, 0.44, 4.2, 35]}, "b": {"300 K": [0.054, 0.53, 4.7, 35], "600 K": [0.049, 0.49, 4.4, 34], "900 K": [0.045, 0.44, 4.2, 33]}, "c": {"300 K": [0.054, 0.53, 4.6, 33], "600 K": [0.048, 0.48, 4.3, 33], "900 K": [0.043, 0.43, 4.0, 32]}}, "fermi_level_above_the_conduction_band_bottom_eV": {"300 K": [-0.06, 0.01, 0.14, 0.45], "600 K": [-0.17, -0.05, 0.12, 0.43], "900 K": [-0.31, -0.13, 0.08, 0.41]}, "conductivity_mass_in_electron_masses": {"300 K": [0.52, 0.53, 0.61, 0.82], "600 K": [0.58, 0.58, 0.64, 0.83], "900 K": [0.64, 0.64, 0.69, 0.84]}, "seebeck_mass_in_electron_masses": {"300 K": [0.49, 0.49, 0.53, 1.4], "600 K": [0.53, 0.53, 0.59, 1.3], "900 K": [0.63, 0.64, 0.72, 1.3]}, "highest_power_factor_over_relaxation_time_1e10_W_per_m_K2_s": {"300 K": 6.0, "600 K": 21, "900 K": 38}, "doping_at_that_power_factor_per_cm3": {"300 K": 1e+21, "600 K": 1e+21, "900 K": 1e+21}, "seebeck_coefficient_at_that_power_factor_microvolt_per_K": {"300 K": -42, "600 K": -78, "900 K": -107}, "with_a_coefficient_of_at_least_100_microvolt_per_K": {"highest_power_factor_over_relaxation_time_1e10_W_per_m_K2_s": {"300 K": 2.7, "600 K": 11}, "doping_at_that_power_factor_per_cm3": {"300 K": 3e+19, "600 K": 3e+20}, "seebeck_coefficient_at_that_power_factor_microvolt_per_K": {"300 K": -135, "600 K": -100}}, "gap_of_these_bands_eV": 2.65}, "ground_state": {"method": "r²SCAN", "program": "dft", "energy_above_hull_meV_per_atom": 16, "magnetic_order": "none"}, "notes_on_the_results": {"notes": ["The bands are r²SCAN's, corrected by a fit to HSE06's own levels at 36 k-points. Near the edges the fit misses a point that is left out of it by about 2 meV, on average.", "The bands have a gap of 2.65 eV, against a gap of 2.06 eV in r²SCAN with spin–orbit coupling.", "Within 0.3 eV of their bottom, the conduction bands have minima at Γ (one valley).", "The highest power factor is sought among the dopings of 10¹⁷ to 10²¹ per cm³ that give the coefficient the carriers' own sign, and leave the Fermi level within 0.5 eV of the gap. At 300, 600 and 900 K it is still rising at one of those limits. At 300 and 600 K its coefficient is under 100 μV/K in size, so the carriers' own conduction of heat would leave a poor thermoelectric."]}, "run_times": {"this_property": ["r²SCAN+SOC single point with band energies, 4 runs (14 atoms, 3×3×3 k-mesh): from 8 s (bands at 6 k-points) to 36 s (bands at 83 k-points) on 16 vCPUs (AMD EPYC), summing to 77 s.", "Gaussian-process model of a hybrid's correction to the bands, 3 runs: 1 to 2 s each on 4 vCPUs, summing to 5 s.", "HSE06+SOC single point with band energies, 2 runs (14 atoms, 16 k-points, light settings): 80 s (bands at 12 k-points) and 2.0 min (bands at 18 k-points) on 16 vCPUs (AMD EPYC).", "BoltzTraP2, band interpolation and Boltzmann transport (14 atoms, 9 bands, 121 irreducible k-points): 4 s on 4 vCPUs (Intel Xeon).", "BoltzTraP2, band interpolation and search for valleys (14 atoms, 9 bands, 121 irreducible k-points): 2 s on 4 vCPUs (Intel Xeon).", "Together these used 75 vCPU-minutes."]}}